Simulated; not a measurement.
{"formula": "MgRuIn", "space_group": "Cmcm", "property": "Mössbauer parameters", "of": {"nucleus": "99Ru"}, "method": {"name": "r²SCAN", "program": "dft", "known_error": "In our tests its isomer shifts missed 11 measured ones by 0.06 mm/s on average, of a range of 1.9."}, "notes": ["The parameters are for atoms at rest. Velocities are for the γ ray of 89.4 keV. The coupling is eQVzz, for the excited level's tabulated quadrupole moment Q of +231 mb (Stone, IAEA, INDC(NDS)-0833, 2021).", "The isomer shift is against Ru metal, from the density at the nucleus by a straight line that is fitted to the measured shifts of 11 sites. Four of those are complex ions, which we calculated in salts of our own choice. We haven't compared this nucleus's calculated couplings with measured ones.", "Spin–orbit coupling is left out, which can move the gradients at and beside In. In our tests it moved some heavy elements' by next to nothing, and Bi's in Bi₂Se₃ by over half."], "values": {"sites": {"Ru": {"isomer_shift_mm_per_s": -0.67, "quadrupole_coupling_mm_per_s": 0.35, "Vzz_1e21_V_per_m2": 4.5, "asymmetry": 0.17, "Vzz_axis": "along b"}}}, "structure": {"cell": {"a": 4.611, "b": 9.846, "c": 4.636}, "sites": [["Mg", "4c", 0, 0.101, 0.25], ["Ru", "4c", 0, 0.7502, 0.25], ["In", "4c", 0, 0.3954, 0.25]], "relaxed_in": "r²SCAN", "starting_structure": "a calculated one from the Alexandria database"}, "ground_state": {"method": "r²SCAN", "program": "dft", "energy_above_hull_meV_per_atom": 90, "magnetic_order": "none"}, "notes_on_the_results": {"notes": ["By Löwdin's projections, Ru's d orbitals hold 7.85 electrons, and dxy + dx²−y² − (dxz + dyz)/2 − dz² is −0.09, with z along the axis of Vzz. These counts move charge from anions to cations, so they compare only between sites with like neighbours, and to about 0.03 electron. A positive imbalance makes Vzz more positive, but uneven p orbitals, which aren't counted, often outweigh it."]}, "run_times": {"this_property": ["r²SCAN single point with electric field gradients, 2 runs (6 atoms): 18 s (3,888 k-points) and 22 s (1,890 k-points) on 16 vCPUs (Intel Xeon).", "r²SCAN single point (6 atoms, 864 k-points): 32 s on 4 vCPUs (Intel Xeon).", "Together these used 13 vCPU-minutes."]}}